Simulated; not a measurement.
{"formula": "SiS2", "space_group": "Ibam", "property": "point defect", "of": {"defect": "Ti on Si's site"}, "method": {"name": "HSE06 supercell at one k-point, with the atoms held where r²SCAN+rVV10 left them after a search in PBEsol, and corrected for its size", "program": "VASP 6.6.1, with our DFT code for the band gap and the permittivities, and pydefect 0.10.1 for the correction", "known_error": "This sort of defect wasn't checked systematically, but donors' levels deeper than 0.1 eV were 0.3 eV from measured ones on average, and anion vacancies' 0.5 eV."}, "notes": ["Charges from +2 to −2 were calculated, in a supercell of 48 atoms whose images lie 11.0 Å apart. There, at one mean-value k-point, away from Γ, VASP relaxed twelve defect structures with PBEsol, and then, with r²SCAN+rVV10, the best at each charge that the defect held. A relaxation stops, often at its first step in the second functional, once it is predicted to gain under 4 meV more in the first or 8 meV in the second, and that gain is counted. One that runs out of steps may have up to 50 meV left. The size correction (after Kumagai and Oba) uses a static permittivity of 3.7 to 7.7 by axis.", "Where Ti has a partly filled d or f shell, its levels are less sure, since its structures and spins are r²SCAN's, and a hybrid too can misplace such a shell.", "An electron that might trap itself beside it wasn't sought. Only the nearest neighbours are listed, so longer bonds may be left out.", "The remaining notes are on the crystal's structure and ground state.", "The crystal lies 7 meV per atom above another structure of this formula, one from the Materials Project in space group P2_1/c, whose strongest bonds, judged by their lengths, form layers.", "A real form can lie above another if it is made at high pressure or temperature. DFT can also misrank two forms, as r²SCAN puts rutile above anatase, and hcp Co above bcc.", "The gap in r²SCAN+rVV10 is typically 20 to 30% too narrow, by our tests."], "caution": "Some of these results are doubtful; see the notes after them.", "structure": {"cell": {"a": 5.537, "b": 9.543, "c": 5.524}, "sites": [["Si", "4a", 0, 0, 0.25], ["S", "8j", 0.211, 0.1184, 0]], "relaxed_in": "r²SCAN+rVV10", "starting_structure": "a measured one from the Crystallography Open Database"}, "values": {"host_band_gap_eV": 3.84, "stable_charges": [0, -1], "transition_levels": [{"charges": "0/-1", "above_valence_band_eV": 2.7, "below_conduction_band_eV": 1.14}]}, "ground_state": {"method": "r²SCAN+rVV10", "program": "our DFT code", "energy_above_hull_meV_per_atom": 7, "magnetic_order": "none"}, "notes_on_the_results": {"notes": ["VASP then ran HSE06 on two of the defect's structures and on the perfect cell, with the atoms held. Those are the states that were stable in r²SCAN or might become so, and the hybrid hasn't tested any other charge. The valence-band top is the perfect cell's highest level, moved by r²SCAN's step from its k-point to the true top, and the gap of 3.8 eV is HSE06's by our DFT code.", "As the Fermi level rises through the gap, the defect's charge goes from 0 to −1. (0/−1) lies 2.70 eV above the valence-band top and 1.14 eV below the conduction-band bottom. No positive state was found to be stable in the gap.", "Counting from the valence-band top, the study from r²SCAN+rVV10's energies, in the same gap, has (0/−1) at 2.93 eV.", "At a charge of 0, it has 4 S at 2.27 Å, where Si had 4 S at 2.13 Å. At a charge of −1, with one unpaired electron and 91% of the atoms' spin on one Ti, it has 4 S at 2.34 Å and 2 Si at 2.77 Å, where Si had 4 S at 2.13 Å and 2 Si at 2.76 Å.", "HSE06 often makes so wide a gap too narrow, by a few tenths of an eV or, in the widest, by over 2 eV, so levels may lie further from one edge or both than is given, and one just inside the true gap may be missed."]}, "run_times": {"this_property": ["Our DFT code, r²SCAN single point, 2 runs (6 atoms): 6 s (72 k-points) and 8 s (245 k-points) on 4 vCPUs (AMD EPYC).", "Our DFT code, r²SCAN single point with band energies, 3 runs (6 atoms): from 6 s (72 k-points, bands at 18 k-points) to 11 s (72 k-points, bands at 97 k-points) on 4 vCPUs (AMD EPYC), summing to 24 s.", "Our DFT code, HSE06 single point with band energies (6 atoms, 32 k-points, bands at 2 k-points): 6 s on 16 vCPUs (AMD EPYC).", "Our DFT code, r²SCAN DFPT Γ-point phonons, permittivity and Born charges with their ground state (6 atoms, 72 k-points, further k-points of its own for the field's response): 10 s on 16 vCPUs (AMD EPYC).", "pydefect, finite-size charge corrections, 16 runs: 1 to 3 s each on 4 vCPUs, summing to 36 s.", "Its runs, timed or not, include those on the perfect crystal, and the semilocal search for the defect's structures."]}}